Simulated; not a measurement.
{"formula": "Ca3Zn2Al4", "space_group": "C2/m", "property": "surface energy and work function", "of": {"face": "(2 0 -1)", "terminations": ["Ca, with Zn at 0.41 Å beneath it as cut", "Zn, with Ca at 1.12 Å beneath it as cut"]}, "method": {"name": "r²SCAN on a slab", "program": "dft", "known_error": "In our r²SCAN tests, work functions were 0.2 eV too low on average and up to 0.7 (37 faces of 16 crystals), and five elements' mean surface energies within 21% of measurement; compounds' are untested."}, "notes": ["The surface stress is rough: in our test on one face of a metal, it went from 0.8 to 1.9 N/m with the mesh and the thickness.", "The cut breaks 15.8 Ca–Al (3.06 to 3.32 Å), 15.8 Ca–Zn (3.13 to 3.22 Å), 5.3 Zn–Al (2.67 Å) and 2.6 Ca–Ca (3.63 Å) bonds per nm², for the two new faces together.", "The slab's two sides differ, so its energy and stress are their means, and any pair of numbers is in the order of the terminations.", "The slab is bare and stoichiometric. A learned potential (PET-OMat) chose its cut and starting positions, from which r²SCAN relaxed it, with its middle held. A reconstruction may have been missed, and no other thickness was tried."], "caution": "Some of these results are doubtful; see the notes after them.", "values": {"mean_surface_energy_J_per_m2": 0.99, "work_function_eV": [2.44, 3.5], "mean_tensile_surface_stress_averaged_over_directions_N_per_m": 1.1, "outer_atoms_move_out_from_slab_middle_A": [{"Ca": 0.08}, {"Zn": -0.72}]}, "structure": {"cell": {"a": 10.735, "b": 4.563, "c": 8.768, "beta": 112.55}, "sites": [["Ca", "2a", 0, 0, 0], ["Ca", "4i", 0.3217, 0, 0.3497], ["Zn", "4i", 0.407, 0, 0.7361], ["Al", "4i", 0.0211, 0, 0.3581], ["Al", "4i", 0.2583, 0, 0.9196]], "relaxed_in": "r²SCAN", "starting_structure": "a calculated one from the Alexandria database", "slab": {"atoms": 27, "thickness_A": 15.6, "surface_cell": {"a": 4.56, "b": 8.65, "gamma": 74.7}}}, "ground_state": {"method": "r²SCAN", "program": "dft", "energy_above_hull_meV_per_atom": 28, "magnetic_order": "none"}, "notes_on_the_results": {"notes": ["Relaxing forms new Zn–Al bonds of 2.62 Å in place of severed ones.", "It moves Zn atoms by up to 1.2 Å, so the values are of a face that has rearranged, and may no longer end as it was cut.", "Another cut of this face gives 0.97 J/m²."]}, "run_times": {"this_property": ["The learned potential PET-OMat, first guess at the structure, which DFT may not use (9 atoms): 7 s on 4 vCPUs (AMD EPYC).", "The learned potential PET-OMat, screening and relaxations of candidate slabs, 3 runs (at most 112 atoms): from 38 s (1 face) to 3.5 min (15 faces) on 16 vCPUs (Intel Xeon), summing to 5.0 min.", "r²SCAN relaxation in a fixed cell, 5 runs (cell with vacuum): from 41 s (27 atoms, 40 k-points, 6 steps) to 2.1 min (54 atoms, 24 k-points, 5 steps) on 16 vCPUs (Intel Xeon), summing to 6.1 min.", "r²SCAN single point, 9 runs: from 22 s (9 atoms, 1,296 k-points) to 1.8 min (54 atoms, 48 k-points, cell with vacuum) on 16 vCPUs, summing to 8.0 min.", "Together these used 5.1 vCPU-hours.", "These runs were for 5 cuts of its faces together."]}}